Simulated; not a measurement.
{"material": "amorphous Al₀.₈Y₀.₂O₁.₅ on GaSb", "family": "amorphous insulators on silicon, germanium and other cubic channels", "design": {"channel": "GaSb", "host": "Al", "guest": "Y", "share": 0.2, "nitrogen": 0}, "what": "one periodic stack of amorphous Al₀.₈Y₀.₂O₁.₅ and GaSb(001), with two interfaces", "formula": "Al56Ga48Y14O117Sb40", "method": "A stack is periodic, with two abrupt interfaces on GaSb(001), and has no native oxide, interlayer, hydrogen or fixed charge. Both of the channel's faces end in Ga. The insulator has just enough extra anions to take the electrons of the faces' cut bonds. The insulator was melted and quenched between the faces by the learned potential PET-MAD, with every mass set to 25 u, under restraints that keep the channel whole, its back bonds free of anions, the anions apart and the film unpolarised. Then r²SCAN relaxed it for up to about eight steps at one k-point, with the channel's inner planes held, and lined up the two sides by the potentials at their atoms. The insulator's edges are medians over 6 cells of the glass alone, which PET-MAD quenched and r²SCAN relaxed. They are from PBE0 with 1/ε∞ of exact exchange, in one snapshot of PET-MAD's zero-point and 300 K vibrations. The channel's edges are HSE06's at r²SCAN's lattice, with the valence edge raised as spin–orbit coupling raises r²SCAN's. The code is our DFT code, but for the channel's lattice and spin–orbit shift and the glass's ε∞, which are VASP's.", "check_against_measurements": {"summary": "This method failed its check, against internal photoemission from one group on 12 channels and photoemission from seven groups on silicon. Between channels, a change in the insulator's conduction edge over the channel's valence edge was 0.68 eV off (root mean square), where 0.5 was allowed and predicting no change gives 0.70. A change of insulator was 0.69 eV off for electrons, against 0.64, and 0.87 for holes, against 0.92. Without silica, both were about twice as far off as predicting no change. Against internal photoemission, the conduction edges of insulators other than silica lay 0.5 eV too low on silicon, on average, and 0.5 eV too high on germanium. Barriers for holes were 0.7 eV too high on average, and Al₂O₃'s and HfO₂'s on silicon 0.9 to 2.3 eV too high. Nine of the alloy channels weren't compared, SiGe among them. The channel's gap, which the barrier for electrons subtracts, is unchecked, as are the density, the permittivity and the bonds.", "properties": {}}, "caveats": ["The potential feels no long-range field, and it sets where the ions near the interface end up, and so the interface's dipole. Melting eight pairs again in r²SCAN moved their mean barriers by up to 0.7 eV, and the standard errors leave that out.", "A stack has a gap if r²SCAN gives it over 0.3 eV at its one k-point. The others are averaged in, and the mean is unsound if they are the majority.", "By our own rule, a cell is partly crystallised if its cations' strongest Bragg peak is over half a perfect crystal's. Glassy ones have 0.15 to 0.4 of it, and some lie between.", "The hybrid's gaps of these glasses can miss those of real films by about 2 eV either way. Silica's is 9.9 eV against a measured 8.9 (Afanas'ev and Stesmans, 2000)."], "against_photoemission": "This very pair wasn't compared. In the check's Al₂O₃ on GaSb, the insulator's conduction edge over the channel's valence edge is within 0.1 eV of one group's measured value, and the barrier for holes is 1.14 eV above what follows from that group's gap of the insulator. This design may miss by another amount.", "this_stack": {"electron_barrier_ev": 2.703, "hole_barrier_ev": 3.674, "r2scan_gap_at_one_k_point_ev": 0.851}, "mean_of_all_stacks": {"electron_barrier_ev": 2.418, "hole_barrier_ev": 3.958, "percent_with_a_gap": 100.0}, "partly_crystallised": false, "strongest_bragg_peak_of_the_cations": 0.132, "mean_atom_of_the_channel_faces": {"bonds_to_insulator_anions": 2.0, "bonds_to_insulator_cations": 0.312, "bonds_along_the_face": 0.0, "share_with_under_four_bonds": 0.062}, "largest_force_left_ev_angstrom": 0.078, "quench_ps": 13.8, "structure_from_learned_potential": {"lattice_angstrom": [[12.272, 0.0, 0.0], [0.0, 12.272, 0.0], [0.0, 0.0, 33.119]], "sites_fractional": [["Ga", 0.0527, 0.0416, 0.4531], ["Ga", 0.2565, 0.2397, 0.4635], ["Ga", 1.0, 0.4904, 0.4579], ["Ga", 0.2653, 0.7995, 0.4719], ["Ga", 0.478, 0.9708, 0.4686], ["Ga", 0.7962, 0.2635, 0.4594], ["Ga", 0.4783, 0.4855, 0.4636], ["Ga", 0.7302, 0.7337, 0.4663], ["Sb", 0.1433, 0.3782, 0.4158], ["Sb", 0.3887, 0.1211, 0.4189], ["Sb", 0.1437, 0.8812, 0.4124], ["Sb", 0.3661, 0.6352, 0.4236], ["Sb", 0.6301, 0.3721, 0.4224], ["Sb", 0.8861, 0.1225, 0.4123], ["Sb", 0.6229, 0.8734, 0.4202], ["Sb", 0.8754, 0.6293, 0.4188], ["Ga", 0.0083, 0.2568, 0.3698], ["Ga", 0.2608, 0.0094, 0.3683], ["Ga", 0.0028, 0.7543, 0.3717], ["Ga", 0.2587, 0.5078, 0.3706], ["Ga", 0.505, 0.2519, 0.372], ["Ga", 0.7496, 0.9961, 0.3712], ["Ga", 0.4992, 0.748, 0.3727], ["Ga", 0.7519, 0.5022, 0.3721], ["Sb", 0.125, 0.125, 0.3242], ["Sb", 0.375, 0.375, 0.3242], ["Sb", 0.125, 0.625, 0.3242], ["Sb", 0.375, 0.875, 0.3242], ["Sb", 0.625, 0.125, 0.3242], ["Sb", 0.875, 0.375, 0.3242], ["Sb", 0.625, 0.625, 0.3242], ["Sb", 0.875, 0.875, 0.3242], ["Ga", 0.0, 0.0, 0.2779], ["Ga", 0.25, 0.25, 0.2779], ["Ga", 0.0, 0.5, 0.2779], ["Ga", 0.25, 0.75, 0.2779], ["Ga", 0.5, 0.0, 0.2779], ["Ga", 0.75, 0.25, 0.2779], ["Ga", 0.5, 0.5, 0.2779], ["Ga", 0.75, 0.75, 0.2779], ["Sb", 0.125, 0.375, 0.2316], ["Sb", 0.375, 0.125, 0.2316], ["Sb", 0.125, 0.875, 0.2316], ["Sb", 0.375, 0.625, 0.2316], ["Sb", 0.625, 0.375, 0.2316], ["Sb", 0.875, 0.125, 0.2316], ["Sb", 0.625, 0.875, 0.2316], ["Sb", 0.875, 0.625, 0.2316], ["Ga", 0.0, 0.25, 0.1853], ["Ga", 0.25, 0.0, 0.1853], ["Ga", 0.0, 0.75, 0.1853], ["Ga", 0.25, 0.5, 0.1853], ["Ga", 0.5, 0.25, 0.1853], ["Ga", 0.75, 0.0, 0.1853], ["Ga", 0.5, 0.75, 0.1853], ["Ga", 0.75, 0.5, 0.1853], ["Sb", 0.125, 0.125, 0.139], ["Sb", 0.375, 0.375, 0.139], ["Sb", 0.125, 0.625, 0.139], ["Sb", 0.375, 0.875, 0.139], ["Sb", 0.625, 0.125, 0.139], ["Sb", 0.875, 0.375, 0.139], ["Sb", 0.625, 0.625, 0.139], ["Sb", 0.875, 0.875, 0.139], ["Ga", 0.0002, 0.9979, 0.0926], ["Ga", 0.2569, 0.2438, 0.0919], ["Ga", 0.0029, 0.4993, 0.0937], ["Ga", 0.2518, 0.7493, 0.0912], ["Ga", 0.5025, 0.9967, 0.0873], ["Ga", 0.7497, 0.2498, 0.0915], ["Ga", 0.4961, 0.5026, 0.0916], ["Ga", 0.746, 0.754, 0.0915], ["Sb", 0.1369, 0.3781, 0.0491], ["Sb", 0.3699, 0.1259, 0.0369], ["Sb", 0.1333, 0.8841, 0.0472], ["Sb", 0.3701, 0.6189, 0.0413], ["Sb", 0.6201, 0.3756, 0.046], ["Sb", 0.8733, 0.1217, 0.0453], ["Sb", 0.6359, 0.8787, 0.0388], ["Sb", 0.8692, 0.6157, 0.0495], ["Ga", 0.0161, 0.2465, 0.0068], ["Ga", 0.203, 0.0503, 0.9885], ["Ga", 0.9856, 0.7599, 0.0116], ["Ga", 0.2633, 0.4679, 0.991], ["Ga", 0.4817, 0.2778, 0.995], ["Ga", 0.7868, 0.9901, 0.9856], ["Ga", 0.531, 0.717, 0.0011], ["Ga", 0.7319, 0.5102, 0.9992], ["O", 0.4493, 0.8582, 0.798], ["Al", 0.6678, 0.2988, 0.6772], ["O", 0.7094, 0.7983, 0.8928], ["O", 0.9801, 0.8503, 0.9108], ["O", 0.0015, 0.9529, 0.4938], ["O", 0.2905, 0.1151, 0.7571], ["O", 0.1147, 0.5838, 0.618], ["Al", 0.6912, 0.9407, 0.8923], ["O", 0.0504, 0.0904, 0.7781], ["Y", 0.3902, 0.4438, 0.6856], ["Al", 0.8846, 0.9073, 0.5212], ["O", 0.4404, 0.5364, 0.6264], ["Al", 0.9887, 0.9406, 0.9526], ["Al", 0.7479, 0.0842, 0.7544], ["O", 0.0048, 0.6219, 0.8889], ["Al", 0.5394, 0.6027, 0.5404], ["Al", 0.9512, 0.3391, 0.5141], ["O", 0.8983, 0.0483, 0.9479], ["Al", 0.9147, 0.3202, 0.8491], ["Al", 0.7625, 0.6978, 0.5457], ["O", 0.3614, 0.6321, 0.6872], ["O", 0.3789, 0.2904, 0.7235], ["Al", 0.4532, 0.9473, 0.8427], ["Al", 0.0601, 0.6658, 0.6579], ["O", 0.7164, 0.5982, 0.8523], ["Al", 0.4582, 0.6729, 0.6492], ["O", 0.6415, 0.1944, 0.6422], ["O", 0.0587, 0.38, 0.6098], ["O", 0.7806, 0.3706, 0.8415], ["O", 0.8949, 0.5593, 0.8056], ["O", 0.9077, 0.1756, 0.8468], ["Al", 0.9717, 0.8925, 0.614], ["O", 0.7755, 0.9898, 0.5215], ["O", 0.4362, 0.8124, 0.6363], ["O", 0.7014, 0.7994, 0.8032], ["O", 0.6473, 0.6262, 0.9835], ["Al", 0.2007, 0.6072, 0.8008], ["O", 0.6244, 0.5307, 0.575], ["O", 0.0984, 0.9572, 0.6301], ["O", 0.1863, 0.7722, 0.9012], ["Al", 0.1966, 0.0425, 0.7868], ["O", 0.9834, 0.8762, 0.5609], ["O", 0.1396, 0.3014, 0.7326], ["O", 0.6826, 0.4505, 0.781], ["Al", 0.1279, 0.4445, 0.7166], ["Al", 0.8881, 0.1144, 0.899], ["O", 0.1662, 0.4854, 0.9459], ["Al", 0.5556, 0.5183, 0.7747], ["Y", 0.7929, 0.6981, 0.6624], ["O", 0.7941, 0.4717, 0.9492], ["Al", 0.1686, 0.1644, 0.5353], ["Al", 0.8689, 0.4613, 0.6764], ["O", 0.4675, 0.7104, 0.5576], ["Y", 0.9664, 0.2641, 0.7467], ["Al", 0.5824, 0.1149, 0.8292], ["O", 0.5243, 0.5009, 0.7249], ["O", 0.387, 0.3879, 0.9698], ["Y", 0.4494, 0.8774, 0.5675], ["Al", 0.1801, 0.4527, 0.6219], ["Al", 0.5423, 0.4528, 0.6079], ["O", 0.0293, 0.9598, 0.8432], ["Al", 0.674, 0.3017, 0.7709], ["Al", 0.0607, 0.7318, 0.9174], ["Al", 0.1481, 0.1956, 0.9204], ["O", 0.3179, 0.6756, 0.8272], ["Al", 0.8009, 0.2478, 0.5633], ["O", 0.7922, 0.2165, 0.9215], ["O", 0.4371, 0.0855, 0.8268], ["O", 0.9643, 0.766, 0.6368], ["Al", 0.2163, 0.4573, 0.8951], ["Al", 0.6545, 0.0277, 0.5422], ["O", 0.8423, 0.9708, 0.7628], ["O", 0.6795, 0.0183, 0.9381], ["O", 0.9031, 0.8751, 0.9883], ["Al", 0.2635, 0.256, 0.7525], ["O", 0.6341, 0.8563, 0.7377], ["O", 0.8782, 0.3809, 0.5579], ["Al", 0.8482, 0.3412, 0.9357], ["O", 0.5921, 0.413, 0.6569], ["O", 0.6934, 0.8619, 0.6608], ["O", 0.8271, 0.7793, 0.5074], ["O", 0.9101, 0.3654, 0.4618], ["Al", 0.1503, 0.3929, 0.8096], ["Al", 0.6021, 0.241, 0.5947], ["O", 0.9403, 0.3811, 0.8964], ["O", 0.8218, 0.9892, 0.8753], ["O", 0.5064, 0.6889, 0.8691], ["O", 0.1235, 0.5941, 0.7068], ["O", 0.1774, 0.0134, 0.5478], ["O", 0.1726, 0.7908, 0.5137], ["Al", 0.0355, 0.1033, 0.8374], ["O", 0.4827, 0.7305, 0.9489], ["O", 0.292, 0.2614, 0.5207], ["O", 0.7003, 0.3431, 0.5865], ["O", 0.3381, 0.9912, 0.609], ["O", 0.6104, 0.2714, 0.7242], ["O", 0.4556, 0.4793, 0.5196], ["O", 0.1581, 0.1691, 0.5933], ["O", 0.6736, 0.1596, 0.5607], ["O", 0.3407, 0.5292, 0.9032], ["Al", 0.5698, 0.7971, 0.7802], ["Al", 0.2006, 0.031, 0.602], ["O", 0.8111, 0.3175, 0.6778], ["Al", 0.6245, 0.9439, 0.6948], ["Y", 0.3569, 0.724, 0.9033], ["Y", 0.1908, 0.9553, 0.884], ["O", 0.0514, 0.9172, 0.718], ["Al", 0.4535, 0.6189, 0.8295], ["O", 0.2311, 0.9118, 0.8012], ["Al", 0.9236, 0.891, 0.8644], ["Y", 0.9624, 0.6171, 0.745], ["O", 0.2736, 0.9524, 0.6876], ["O", 0.7587, 0.5321, 0.7015], ["O", 0.0312, 0.6817, 0.9657], ["Al", 0.7731, 0.8421, 0.7582], ["Al", 0.3867, 0.9378, 0.6582], ["Y", 0.4757, 0.1396, 0.7408], ["O", 0.8431, 0.7454, 0.7313], ["O", 0.94, 0.6003, 0.6781], ["Al", 0.3649, 0.3667, 0.5523], ["O", 0.53, 0.012, 0.5174], ["O", 0.8306, 0.5778, 0.5503], ["Y", 0.9897, 0.5116, 0.9448], ["O", 0.6238, 0.0651, 0.7797], ["O", 0.7121, 0.0565, 0.7038], ["O", 0.2613, 0.1096, 0.9119], ["O", 0.1252, 0.1819, 0.9737], ["O", 0.0299, 0.4705, 0.5117], ["O", 0.2605, 0.7083, 0.7585], ["O", 0.0507, 0.2507, 0.5364], ["O", 0.4931, 0.0006, 0.6887], ["O", 0.1301, 0.9595, 0.9524], ["O", 0.5719, 0.2542, 0.8038], ["O", 0.4843, 0.3274, 0.5843], ["O", 0.9019, 0.1949, 0.5987], ["O", 0.2174, 0.4289, 0.6726], ["Al", 0.9744, 0.0116, 0.7415], ["Al", 0.7665, 0.471, 0.5795], ["Al", 0.9742, 0.6462, 0.8378], ["O", 0.5311, 0.6596, 0.7838], ["O", 0.2584, 0.3013, 0.8036], ["O", 0.1663, 0.7628, 0.6723], ["O", 0.8364, 0.5048, 0.6245], ["Al", 0.7738, 0.4997, 0.8204], ["O", 0.3839, 0.8717, 0.4912], ["Al", 0.747, 0.7365, 0.8473], ["Y", 0.5888, 0.3584, 0.8598], ["Al", 0.0346, 0.2508, 0.5909], ["O", 0.6163, 0.945, 0.584], ["O", 0.0728, 0.6717, 0.8015], ["Al", 0.6548, 0.1599, 0.9257], ["O", 0.4845, 0.4827, 0.8185], ["O", 0.7925, 0.2191, 0.7666], ["O", 0.5989, 0.6509, 0.6632], ["O", 0.8356, 0.2316, 0.5113], ["O", 0.1826, 0.1036, 0.8356], ["Y", 0.9896, 0.526, 0.5749], ["Y", 0.8285, 0.1259, 0.6562], ["Al", 0.4339, 0.4295, 0.9207], ["O", 0.9488, 0.343, 0.9733], ["O", 0.5706, 0.235, 0.9552], ["Y", 0.6224, 0.639, 0.9168], ["O", 0.9762, 0.4296, 0.7167], ["O", 0.1535, 0.1338, 0.4799], ["O", 0.8488, 0.9682, 0.6193], ["Y", 0.3229, 0.2078, 0.8578], ["Al", 0.1003, 0.9017, 0.5299], ["O", 0.3603, 0.8927, 0.8758], ["O", 0.173, 0.4882, 0.7685], ["O", 0.5912, 0.9711, 0.8559], ["O", 0.9361, 0.1187, 0.7082], ["Al", 0.2403, 0.6814, 0.7073], ["Al", 0.3118, 0.8006, 0.7946], ["Al", 0.6236, 0.5313, 0.6891], ["O", 0.0395, 0.125, 0.896], ["O", 0.8881, 0.766, 0.8409], ["Al", 0.725, 0.8914, 0.6114], ["O", 0.1906, 0.3142, 0.8932], ["O", 0.272, 0.4226, 0.5837], ["O", 0.7559, 0.7629, 0.5916], ["O", 0.5664, 0.4734, 0.9118], ["O", 0.6499, 0.6626, 0.5096], ["Al", 0.1453, 0.9032, 0.6802], ["O", 0.1781, 0.4998, 0.8447], ["O", 0.4292, 0.3246, 0.8849], ["O", 0.0159, 0.3384, 0.8105], ["O", 0.6225, 0.1791, 0.8747]]}, "structure_after_r2scan": {"lattice_angstrom": [[12.272, 0.0, 0.0], [0.0, 12.272, 0.0], [0.0, 0.0, 33.119]], "sites_fractional": [["Ga", 0.0439, 0.0406, 0.4534], ["Ga", 0.2476, 0.2373, 0.4645], ["Ga", 0.9926, 0.4901, 0.4591], ["Ga", 0.2584, 0.7957, 0.4736], ["Ga", 0.469, 0.9691, 0.4694], ["Ga", 0.7873, 0.2646, 0.4594], ["Ga", 0.4717, 0.4849, 0.4645], ["Ga", 0.7235, 0.7313, 0.466], ["Sb", 0.138, 0.3793, 0.4172], ["Sb", 0.3838, 0.1217, 0.4202], ["Sb", 0.1408, 0.8827, 0.4135], ["Sb", 0.362, 0.6354, 0.4246], ["Sb", 0.6238, 0.3735, 0.4229], ["Sb", 0.8808, 0.1244, 0.4125], ["Sb", 0.6169, 0.8735, 0.4211], ["Sb", 0.8715, 0.6301, 0.4191], ["Ga", 0.0066, 0.256, 0.37], ["Ga", 0.2594, 0.0082, 0.3686], ["Ga", 0.0022, 0.7546, 0.3719], ["Ga", 0.2561, 0.5056, 0.3709], ["Ga", 0.5023, 0.2503, 0.3721], ["Ga", 0.7472, 0.9944, 0.3714], ["Ga", 0.4978, 0.747, 0.3727], ["Ga", 0.7503, 0.5015, 0.3721], ["Sb", 0.125, 0.125, 0.3242], ["Sb", 0.375, 0.375, 0.3242], ["Sb", 0.125, 0.625, 0.3242], ["Sb", 0.375, 0.875, 0.3242], ["Sb", 0.625, 0.125, 0.3242], ["Sb", 0.875, 0.375, 0.3242], ["Sb", 0.625, 0.625, 0.3242], ["Sb", 0.875, 0.875, 0.3242], ["Ga", 0.0, 0.0, 0.2779], ["Ga", 0.25, 0.25, 0.2779], ["Ga", 0.0, 0.5, 0.2779], ["Ga", 0.25, 0.75, 0.2779], ["Ga", 0.5, 0.0, 0.2779], ["Ga", 0.75, 0.25, 0.2779], ["Ga", 0.5, 0.5, 0.2779], ["Ga", 0.75, 0.75, 0.2779], ["Sb", 0.125, 0.375, 0.2316], ["Sb", 0.375, 0.125, 0.2316], ["Sb", 0.125, 0.875, 0.2316], ["Sb", 0.375, 0.625, 0.2316], ["Sb", 0.625, 0.375, 0.2316], ["Sb", 0.875, 0.125, 0.2316], ["Sb", 0.625, 0.875, 0.2316], ["Sb", 0.875, 0.625, 0.2316], ["Ga", 0.0, 0.25, 0.1853], ["Ga", 0.25, 0.0, 0.1853], ["Ga", 0.0, 0.75, 0.1853], ["Ga", 0.25, 0.5, 0.1853], ["Ga", 0.5, 0.25, 0.1853], ["Ga", 0.75, 0.0, 0.1853], ["Ga", 0.5, 0.75, 0.1853], ["Ga", 0.75, 0.5, 0.1853], ["Sb", 0.125, 0.125, 0.139], ["Sb", 0.375, 0.375, 0.139], ["Sb", 0.125, 0.625, 0.139], ["Sb", 0.375, 0.875, 0.139], ["Sb", 0.625, 0.125, 0.139], ["Sb", 0.875, 0.375, 0.139], ["Sb", 0.625, 0.625, 0.139], ["Sb", 0.875, 0.875, 0.139], ["Ga", 0.9979, 0.9993, 0.0926], ["Ga", 0.2563, 0.2437, 0.0921], ["Ga", 0.0014, 0.5003, 0.0939], ["Ga", 0.2513, 0.7499, 0.0912], ["Ga", 0.4996, 0.9988, 0.0871], ["Ga", 0.7483, 0.2504, 0.0916], ["Ga", 0.4944, 0.5033, 0.0918], ["Ga", 0.7432, 0.7565, 0.0917], ["Sb", 0.1332, 0.3768, 0.0502], ["Sb", 0.364, 0.1245, 0.0369], ["Sb", 0.1292, 0.8822, 0.047], ["Sb", 0.3642, 0.6162, 0.0418], ["Sb", 0.6169, 0.3753, 0.0465], ["Sb", 0.8693, 0.1215, 0.0454], ["Sb", 0.6302, 0.8783, 0.0385], ["Sb", 0.8641, 0.6144, 0.0504], ["Ga", 0.0109, 0.2471, 0.0079], ["Ga", 0.1935, 0.0473, 0.9893], ["Ga", 0.979, 0.7581, 0.0124], ["Ga", 0.2538, 0.4644, 0.9912], ["Ga", 0.4755, 0.2782, 0.9968], ["Ga", 0.7791, 0.9892, 0.9869], ["Ga", 0.5236, 0.7153, 0.0021], ["Ga", 0.7256, 0.5116, 0.9999], ["O", 0.4372, 0.8544, 0.7993], ["Al", 0.6546, 0.2986, 0.6777], ["O", 0.6972, 0.7965, 0.8932], ["O", 0.9672, 0.8473, 0.912], ["O", 0.9915, 0.9514, 0.494], ["O", 0.2781, 0.1139, 0.758], ["O", 0.1016, 0.581, 0.6189], ["Al", 0.6798, 0.9392, 0.8931], ["O", 0.037, 0.0865, 0.7788], ["Y", 0.3771, 0.4428, 0.6854], ["Al", 0.875, 0.9059, 0.5214], ["O", 0.4291, 0.5371, 0.6271], ["Al", 0.9791, 0.939, 0.9532], ["Al", 0.7332, 0.0827, 0.7546], ["O", 0.9932, 0.6199, 0.8892], ["Al", 0.5296, 0.6032, 0.54], ["Al", 0.9398, 0.3386, 0.5148], ["O", 0.8878, 0.0464, 0.9494], ["Al", 0.903, 0.3184, 0.8496], ["Al", 0.7518, 0.6969, 0.5456], ["O", 0.3485, 0.6307, 0.6883], ["O", 0.3654, 0.289, 0.7235], ["Al", 0.4421, 0.9442, 0.8438], ["Al", 0.0462, 0.6644, 0.658], ["O", 0.7049, 0.5969, 0.8532], ["Al", 0.4456, 0.6722, 0.65], ["O", 0.628, 0.195, 0.6427], ["O", 0.045, 0.3775, 0.6114], ["O", 0.7693, 0.3705, 0.8435], ["O", 0.8814, 0.5581, 0.806], ["O", 0.8963, 0.1738, 0.848], ["Al", 0.959, 0.891, 0.614], ["O", 0.7655, 0.9873, 0.5241], ["O", 0.4228, 0.8106, 0.637], ["O", 0.6886, 0.7967, 0.8032], ["O", 0.641, 0.6274, 0.9845], ["Al", 0.188, 0.6061, 0.8008], ["O", 0.6128, 0.5316, 0.5756], ["O", 0.0855, 0.9558, 0.6307], ["O", 0.1753, 0.7708, 0.9024], ["Al", 0.1839, 0.0412, 0.7875], ["O", 0.973, 0.8752, 0.5613], ["O", 0.1256, 0.301, 0.7341], ["O", 0.6694, 0.4468, 0.7822], ["Al", 0.1144, 0.4441, 0.7171], ["Al", 0.8772, 0.1126, 0.9], ["O", 0.1551, 0.481, 0.9472], ["Al", 0.5425, 0.515, 0.7755], ["Y", 0.7796, 0.6958, 0.6621], ["O", 0.7867, 0.4702, 0.9504], ["Al", 0.1567, 0.164, 0.536], ["Al", 0.8544, 0.4602, 0.677], ["O", 0.4589, 0.7118, 0.5572], ["Y", 0.9508, 0.2642, 0.746], ["Al", 0.569, 0.1138, 0.8297], ["O", 0.5107, 0.497, 0.7259], ["O", 0.3794, 0.3874, 0.9718], ["Y", 0.4361, 0.8778, 0.5664], ["Al", 0.1666, 0.4499, 0.6226], ["Al", 0.5305, 0.4535, 0.6081], ["O", 0.0172, 0.958, 0.8447], ["Al", 0.659, 0.2986, 0.7713], ["Al", 0.0492, 0.7296, 0.9177], ["Al", 0.1377, 0.192, 0.921], ["O", 0.3049, 0.6735, 0.8272], ["Al", 0.7886, 0.2474, 0.5635], ["O", 0.782, 0.2142, 0.9228], ["O", 0.4242, 0.0825, 0.8292], ["O", 0.951, 0.765, 0.6373], ["Al", 0.2048, 0.4543, 0.8956], ["Al", 0.6435, 0.0267, 0.5433], ["O", 0.8282, 0.9698, 0.7631], ["O", 0.6685, 0.016, 0.9392], ["O", 0.898, 0.8755, 0.9908], ["Al", 0.2507, 0.2548, 0.7529], ["O", 0.6198, 0.8556, 0.738], ["O", 0.8668, 0.3798, 0.5591], ["Al", 0.8393, 0.3386, 0.9367], ["O", 0.5801, 0.4133, 0.6575], ["O", 0.6807, 0.8598, 0.661], ["O", 0.8183, 0.7776, 0.5078], ["O", 0.9005, 0.367, 0.4632], ["Al", 0.1376, 0.3912, 0.8095], ["Al", 0.59, 0.2411, 0.5949], ["O", 0.9311, 0.3773, 0.8973], ["O", 0.8111, 0.9873, 0.8769], ["O", 0.4928, 0.6853, 0.8701], ["O", 0.1095, 0.5936, 0.7077], ["O", 0.1652, 0.013, 0.5484], ["O", 0.164, 0.7892, 0.5152], ["Al", 0.0225, 0.1009, 0.8378], ["O", 0.472, 0.7263, 0.9503], ["O", 0.2809, 0.2601, 0.5222], ["O", 0.6881, 0.343, 0.5868], ["O", 0.3242, 0.9903, 0.6099], ["O", 0.5967, 0.2687, 0.7245], ["O", 0.4449, 0.479, 0.5203], ["O", 0.1443, 0.1677, 0.5945], ["O", 0.6623, 0.159, 0.5616], ["O", 0.3282, 0.5262, 0.9051], ["Al", 0.5569, 0.7944, 0.7801], ["Al", 0.1873, 0.0303, 0.6023], ["O", 0.7979, 0.3163, 0.6794], ["Al", 0.6104, 0.9415, 0.6944], ["Y", 0.3459, 0.7224, 0.9049], ["Y", 0.1819, 0.9529, 0.8836], ["O", 0.0388, 0.9165, 0.7183], ["Al", 0.4406, 0.6177, 0.8299], ["O", 0.2217, 0.9123, 0.8042], ["Al", 0.9116, 0.8887, 0.8654], ["Y", 0.9475, 0.6172, 0.745], ["O", 0.2613, 0.9479, 0.6888], ["O", 0.7452, 0.5303, 0.703], ["O", 0.0216, 0.6794, 0.9663], ["Al", 0.7591, 0.8414, 0.7579], ["Al", 0.3729, 0.9354, 0.6581], ["Y", 0.4622, 0.1374, 0.7388], ["O", 0.8292, 0.7446, 0.7314], ["O", 0.9264, 0.5993, 0.6787], ["Al", 0.3527, 0.365, 0.5532], ["O", 0.5199, 0.0111, 0.5183], ["O", 0.8194, 0.5769, 0.5511], ["Y", 0.9784, 0.5099, 0.9451], ["O", 0.6088, 0.0653, 0.78], ["O", 0.6974, 0.0543, 0.7041], ["O", 0.2507, 0.1061, 0.9122], ["O", 0.1192, 0.1798, 0.9751], ["O", 0.0206, 0.4691, 0.5132], ["O", 0.2461, 0.7093, 0.7587], ["O", 0.0381, 0.2494, 0.5374], ["O", 0.479, 0.9985, 0.6889], ["O", 0.1203, 0.9571, 0.9535], ["O", 0.5587, 0.2536, 0.8054], ["O", 0.4723, 0.3275, 0.5853], ["O", 0.8881, 0.1944, 0.5997], ["O", 0.2039, 0.4275, 0.6736], ["Al", 0.9606, 0.0102, 0.7415], ["Al", 0.7542, 0.4709, 0.5799], ["Al", 0.9613, 0.644, 0.8381], ["O", 0.5189, 0.6568, 0.7844], ["O", 0.2464, 0.3005, 0.804], ["O", 0.1524, 0.7611, 0.6723], ["O", 0.8211, 0.5043, 0.6256], ["Al", 0.7608, 0.4978, 0.821], ["O", 0.3727, 0.8741, 0.4935], ["Al", 0.7343, 0.7352, 0.8474], ["Y", 0.5774, 0.3563, 0.861], ["Al", 0.0213, 0.2491, 0.5915], ["O", 0.6031, 0.9456, 0.5853], ["O", 0.0604, 0.6701, 0.8023], ["Al", 0.6444, 0.1576, 0.9266], ["O", 0.4727, 0.4815, 0.8198], ["O", 0.7782, 0.2172, 0.7678], ["O", 0.5853, 0.6507, 0.6652], ["O", 0.8237, 0.2322, 0.5117], ["O", 0.1691, 0.1037, 0.8361], ["Y", 0.9774, 0.5241, 0.5754], ["Y", 0.8134, 0.124, 0.6562], ["Al", 0.423, 0.4272, 0.9218], ["O", 0.939, 0.3411, 0.9749], ["O", 0.565, 0.233, 0.9577], ["Y", 0.6106, 0.6373, 0.9174], ["O", 0.9627, 0.4292, 0.7174], ["O", 0.1436, 0.1336, 0.481], ["O", 0.836, 0.9661, 0.6202], ["Y", 0.3114, 0.2064, 0.8581], ["Al", 0.0899, 0.9005, 0.5299], ["O", 0.3516, 0.8902, 0.878], ["O", 0.1622, 0.4874, 0.7691], ["O", 0.5802, 0.9694, 0.8566], ["O", 0.9205, 0.1175, 0.7088], ["Al", 0.2266, 0.6806, 0.7074], ["Al", 0.299, 0.7993, 0.7949], ["Al", 0.6103, 0.5304, 0.6902], ["O", 0.0279, 0.1228, 0.8975], ["O", 0.8758, 0.764, 0.842], ["Al", 0.7122, 0.8894, 0.6114], ["O", 0.1807, 0.3113, 0.8946], ["O", 0.2617, 0.4187, 0.586], ["O", 0.7437, 0.7612, 0.5918], ["O", 0.5557, 0.471, 0.9136], ["O", 0.641, 0.6606, 0.5094], ["Al", 0.1324, 0.9014, 0.6802], ["O", 0.166, 0.4965, 0.8455], ["O", 0.4183, 0.3214, 0.8866], ["O", 0.0028, 0.3374, 0.8108], ["O", 0.6107, 0.1771, 0.8756]]}, "definitions": "The barrier for holes is the channel's valence edge less the insulator's, and that for electrons is the insulator's conduction edge less the channel's. By our own rule, the glass's valence edge passes over one filled level for every 20 anions, which in oxides usually puts it 0.2 to 0.7 eV under the highest, and with nitrogen can put it further. Its conduction edge passes over up to as many empty levels that are spread over fewer than ten atoms.", "run_times": ["r²SCAN and HSE06 on the channel's crystal in our DFT code (8 atoms): 64 s on 16 vCPUs (AMD EPYC).", "melt, quench and vibrations of the glass with PET-MAD, 6 runs (115 atoms): 1,023 to 2,769 s each on 4 vCPUs (AMD EPYC, Intel Xeon).", "r²SCAN relaxation of the glass in our DFT code, 6 runs (115 atoms): 111 to 410 s each on 16 vCPUs (AMD EPYC, Intel Xeon).", "levels of the glass in our DFT code, once with HSE06 and twice with dielectric-dependent PBE0, 6 runs (115 atoms): 162 to 197 s each on 16 vCPUs (AMD EPYC).", "melt and quench of the insulator on the channel with PET-MAD, 10 runs (275 atoms): 1,035 to 1,740 s each on 16 vCPUs (AMD EPYC, Intel Xeon).", "r²SCAN relaxation of the stack in our DFT code, 10 runs (275 atoms): 276 to 1,028 s each on 16 vCPUs (AMD EPYC, Intel Xeon)."]}